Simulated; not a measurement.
{"formula": "Ca3PdGa3", "space_group": "C2/m", "property": "relaxed structure and formation energy", "method": {"name": "r²SCAN", "program": "dft", "known_error": "On alloys and other crystals with few anions or none in our tests, it missed measured formation enthalpies by 0.05 eV per atom and volumes by 1.5% on average. Its competing phases and elements may have used any of our builds. Put on one zero, their energies agreed within 0.13 meV per atom in nine of ten, but about one magnetic run in fifty ended in another state."}, "notes": ["A learned potential took the relaxation's first steps, and DFT finished it. No distortion of lower symmetry was looked for, except any that an order of spins or orbitals brings, so the crystal may be unstable against one.", "The hull is built from a list of measured and predicted phases of these elements, in the same method. Most of those were relaxed by a learned potential and then loosely by DFT, which in a few left the potential's cell as it was.", "In our tests the cohesive energies of 22 transition metals missed by 0.4 eV per atom on average, and a compound carries its elements' errors in proportion.", "The states at the Fermi level are averaged over about 0.1 eV.", "A label such as Ca1 counts that element's sites, in the structure's order.", "The formation energy is relative to fcc Ca, fcc Pd (ferromagnetic in r²SCAN, unlike the real metal; the moments lower that metal by about 10 meV per Pd atom) and α-Ga.", "Our list of phases has no other structure of this formula, so none was compared."], "structure": {"cell": {"a": 10.765, "b": 4.503, "c": 14.64, "beta": 110.73}, "sites": [["Ca", "4i", 0.027, 0, 0.3819], ["Ca", "4i", 0.1053, 0, 0.9238], ["Ca", "4i", 0.2491, 0, 0.2311], ["Pd", "4i", 0.2562, 0, 0.5953], ["Ga", "4i", 0.3566, 0, 0.4577], ["Ga", "4i", 0.398, 0, 0.9217], ["Ga", "4i", 0.4478, 0, 0.7629]], "relaxed_in": "r²SCAN", "before_relaxation": {"source": "a calculated one from the Alexandria database", "space_group": "C2/m", "cell": {"a": 11.044, "b": 4.37, "c": 14.889, "beta": 109.77}, "sites": [["Ca", "4i", 0.0245, 0, 0.3829], ["Ca", "4i", 0.1094, 0, 0.9233], ["Ca", "4i", 0.2467, 0, 0.2326], ["Pd", "4i", 0.261, 0, 0.6033], ["Ga", "4i", 0.3536, 0, 0.459], ["Ga", "4i", 0.3973, 0, 0.9223], ["Ga", "4i", 0.458, 0, 0.7646]]}}, "values": {"formation_energy_eV_per_atom": -0.623, "energy_above_hull_meV_per_atom": 31, "cohesive_energy_eV_per_atom": 3.32, "band_gap_eV": 0.0, "states_at_fermi_level_per_eV_per_atom": 0.54, "unenhanced_sommerfeld_coefficient_mJ_per_K2_per_mol_of_atoms": 1.26, "density_g_per_cm3": 4.36, "volume_Å3_per_atom": 23.7, "magnetic_order": "none", "dimensions_of_bonding": 3, "is_polar": false, "nearest_neighbours_Å": {"Ga–Ga": 2.55, "Pd–Ga": 2.55, "Ca–Ga": 3.1}, "neighbours": {"Ca1": "7 Ga (4 at 3.17, 1 at 3.32 and 2 at 3.33 Å), 4 Pd (2 at 3.17, 1 at 3.18 and 1 at 3.22 Å) and 4 Ca (1 at 3.70, 2 at 3.77 and 1 at 3.78 Å)", "Ca2": "7 Ga (3 at 3.16, 2 at 3.20 and 2 at 3.26 Å) and 6 Ca at 3.68 to 3.90 Å", "Ca3": "6 Ga at 3.10 to 3.23 Å, 2 Pd at 3.41 Å and 6 Ca at 3.68 to 3.90 Å", "Pd": "4 Ga (2 at 2.55, 1 at 2.59 and 1 at 2.60 Å) and 6 Ca at 3.17 to 3.41 Å", "Ga1": "3 Pd (2 at 2.55 and 1 at 2.60 Å), 1 Ga at 2.89 Å and 6 Ca at 3.10 to 3.33 Å", "Ga2": "2 Ga at 2.55 and 2.56 Å (115° apart) and 7 Ca (3 at 3.16, 2 at 3.17 and 2 at 3.20 Å)", "Ga3": "1 Ga at 2.56 Å, 1 Pd at 2.59 Å (Ga–Ga–Pd 121°) and 7 Ca at 3.11 to 3.26 Å"}, "shortest_distances_of_other_pairs_Å": {"Pd–Pd": 3.55}, "lowest_mixture_of_other_formulas": [{"formula": "Ca3Pd2Ga2", "space_group": "Pbcm", "share_of_atoms": 0.5, "formation_energy_eV_per_atom": -0.744, "structure_is_from": "the Materials Project"}, {"formula": "Ca3Ga5", "space_group": "Cmcm", "share_of_atoms": 0.286, "formation_energy_eV_per_atom": -0.588, "structure_is_from": "the Materials Project"}, {"formula": "CaGa", "space_group": "Cmcm", "share_of_atoms": 0.214, "formation_energy_eV_per_atom": -0.534, "structure_is_from": "the Materials Project"}], "energy_above_that_mixture_meV_per_atom": 31}, "notes_on_the_results": {"notes": ["No moments survive from a start with parallel spins."]}, "run_times": {"relaxation_and_ground_state": ["The learned potential PET-MAD, first guess at the structure, which DFT may not use (14 atoms): 12 s on 4 vCPUs (AMD EPYC).", "r²SCAN single point, 2 runs (14 atoms): 24 s (120 k-points, light settings) and 34 s (36 k-points, spin-polarised) on 4 vCPUs (AMD EPYC).", "r²SCAN single point, 2 runs (14 atoms): 17 s (288 k-points) and 17 s (120 k-points, spin-polarised, light settings) on 16 vCPUs (AMD EPYC).", "r²SCAN relaxation (14 atoms, 144 k-points, 7 steps): 97 s on 16 vCPUs (Intel Xeon).", "r²SCAN single point with band energies (14 atoms, 144 k-points, bands at 232 k-points): 29 s on 16 vCPUs (AMD EPYC).", "Together these used 47 vCPU-minutes."]}}